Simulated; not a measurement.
{"formula": "AgAlTeS", "space_group": "I2_12_12_1", "property": "large polarons", "method": {"name": "r²SCAN+rVV10, by Fröhlich's model and Feynman's solution of it, from the band masses, the Born charges and the vibrations at Γ, with the response to a field in r²SCAN", "program": "dft", "known_error": "In our tests on six simple semiconductors and halides, the electrons' coupling lay within 20% of the value that follows from measurements in five (listed by Devreese, arXiv:cond-mat/0004497) and was half of it in CuCl (whose measured phonon we took from memory), and holes, edges of d or f bands and compounds of Pb, Bi or Po weren't tested."}, "notes": ["Spin–orbit coupling is left out. Where an edge is made of the levels of Te, other than s levels, it can change that carrier's mass severalfold, and the other values change with the mass.", "Masses are in electron masses, at the polar phonons' energy from each band edge, and α is the Fröhlich coupling. The model leaves out short-range forces, which can trap a carrier whatever its α.", "Here k is in the reciprocal vectors of the cell that is given.", "The remaining notes are on the crystal's structure and ground state.", "r²SCAN+rVV10 puts Cu's and Ag's filled d levels too high, so such a compound's gap is typically 0.6 to 1.1 eV too narrow, and can close."], "caution": "Some of these results are doubtful; see the notes after them.", "values": {"electron_frohlich_coupling": null, "electron_polaron_binding_meV": null, "electron_polaron_mass_m_e": null, "hole_frohlich_coupling": null, "hole_polaron_binding_meV": null, "hole_polaron_mass_m_e": null, "mean_longitudinal_polar_phonon_meV": null}, "structure": {"cell": {"a": 5.844, "b": 6.264, "c": 11.018}, "sites": [["Ag", "4c", 0, 0.25, 0.0933], ["Al", "4c", 0, 0.25, 0.6125], ["Te", "4a", 0.2596, 0, 0.25], ["S", "4b", 0.25, 0.5547, 0]], "relaxed_in": "r²SCAN+rVV10", "starting_structure": "a calculated one from the Open Quantum Materials Database"}, "ground_state": {"method": "r²SCAN+rVV10", "program": "dft", "energy_above_hull_meV_per_atom": 66, "magnetic_order": "none"}, "notes_on_the_results": {"notes": ["A vibration at Γ is too near zero to tell whether the crystal would distort. It lies at 12i cm⁻¹, and its kinetic energy is 74% Ag and 18% Te.", "ε∞ is 6.53. What follows is for the undistorted crystal, and leaves out any vibration that stays imaginary with the long wave's own field. By the others, 1/ε∞ − 1/ε₀, as a mean over directions, is 0.0412. The longitudinal polar modes that screen most lie between 12 and 56 meV. One mean stands for them only roughly. Of all this, only ε∞ counts as a value.", "Electrons, at Γ: the conductivity mass is 0.22, and α uses ⟨√m⟩² = 0.22. Summed over the polar modes, α is 0.41, and with a mean phonon of 35 meV the length √(ħ/2mω) is 22.2 Å. The polaron is bound by 14.1 meV, and its mass is 0.24. None of these numbers for the electrons counts as a value, since the crystal may distort.", "Holes, at the zone-boundary point k = (0, 0, 1): the conductivity mass is 0.52, and α uses ⟨√m⟩² = 0.56. Summed over the polar modes, α is 0.63, and with a mean phonon of 35 meV the length √(ħ/2mω) is 13.9 Å. The polaron is bound by 22.2 meV, and its mass is 0.59. With the band's anisotropy, the coupling is taken to add to the polaron's mass as α = 0.72 would in a round band. By direction and band, the masses run from about 0.37 to 1.5 or more, so one mass stands for them only roughly. None of these numbers for the holes counts as a value, since the crystal may distort.", "With so narrow a calculated gap, ε∞ and a light band's mass can be far off, and the polarons' values with them."]}, "run_times": {"this_property": ["r²SCAN+rVV10 finite-difference Γ-point phonons with their ground state (8 atoms, 75 k-points): 42 s on 16 vCPUs (AMD EPYC).", "r²SCAN DFPT permittivity and Born charges with their ground state (8 atoms, 75 k-points, further k-points of its own for the field's response): 28 s on 16 vCPUs (AMD EPYC).", "r²SCAN+rVV10 single point with band energies, 3 runs (8 atoms, 48 k-points): from 11 s (bands at 15 k-points) to 24 s (bands at 56 k-points) on 4 vCPUs (AMD EPYC), summing to 58 s.", "Together these used 23 vCPU-minutes."]}}